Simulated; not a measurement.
{"formula": "FeGa3", "space_group": "P4_2/mnm", "property": "point defect", "of": {"defect": "Sn on Ga's site", "site": ["Ga", "8j", 0.3447, 0.3447, 0.2637]}, "method": {"name": "r²SCAN supercell at one k-point, searched from several starting structures in PBEsol, corrected for its size, and set against HSE06's band edges", "program": "VASP 6.6.1, with our DFT code for the band edges and the permittivity, and pydefect 0.10.1 for the correction", "known_error": "Twenty donors' levels were 0.15 eV from measured ones on average, but the seven deeper than 0.1 eV were 0.4 off and the worst 1.4; formation energies were 0.5 eV off for Schottky and Frenkel pairs, nearly all in halides, and a like calculation of neutral oxygen vacancies was 0.8 eV off."}, "notes": ["The remaining notes are on the crystal's structure and ground state.", "In an intermetallic compound, boride, carbide or silicide of a transition metal, the gap in r²SCAN can be too wide as well as too narrow."], "caution": "Some of these results are doubtful; see the notes after them.", "structure": {"cell": {"a": 6.185, "c": 6.495}, "sites": [["Fe", "4f", 0.157, 0.157, 0], ["Ga", "4c", 0, 0.5, 0], ["Ga", "8j", 0.3447, 0.3447, 0.2637]], "relaxed_in": "r²SCAN", "starting_structure": "a measured one from the Crystallography Open Database"}, "values": {"host_band_gap_eV": 0.97, "stable_charges": [1, 0], "transition_levels": [{"charges": "+1/0", "above_valence_band_eV": 0.66, "below_conduction_band_eV": 0.31}], "formation_energy_with_fermi_level_at_valence_band_top_eV": {"+1": -0.05, "0": 0.61, "-1": 1.95}, "formation_energy_with_fermi_level_in_mid_gap_eV": 0.43, "growth_for_these_energies": {"favours_the_defect": "most", "chemical_potentials_from_elements_at_0_K_eV": {"Sn": 0.0, "Ga": -0.09}, "in_equilibrium_with": ["elemental Sn", "solid Fe₃Ga₄ from the Materials Project"]}, "unpaired_electrons": {"+1": 0, "0": 1}, "capture_of_a_carrier": {"charge_before": 0, "captures": "hole", "zero_phonon_line_eV": 0.66, "relaxation_energy_eV": 0.1, "mean_phonon_energy_meV": null, "huang_rhys_factor": null, "classical_barrier_to_nonradiative_capture_eV": null, "emission_peak_if_radiative_eV": 0.56, "emission_width_at_300_K_eV": 0.17}}, "ground_state": {"method": "r²SCAN", "program": "our DFT code", "energy_above_hull_meV_per_atom": 0, "magnetic_order": "none"}, "notes_on_the_results": {"notes": ["Charges from +1 to −1 were calculated, in a supercell of 64 atoms whose images lie 10.9 Å apart. There, at one mean-value k-point, away from Γ, VASP relaxed ten defect structures with PBEsol, and then, with r²SCAN, the best at each charge that the defect held. A relaxation stops, often at its first step in the second functional, once it is predicted to gain under 4 meV more in the first or 8 meV in the second, and that gain is counted. One that runs out of steps may have up to 50 meV left. The size correction (after Kumagai and Oba) uses a static permittivity of 37 to 44 by axis. Of two sites it is on the one that is lowest at a charge of +1, by 0.28 eV in PBEsol. Its other charges were started only there, and on another site its levels may differ.", "Aligned by the mean electrostatic potential, HSE06's valence-band top lies 0.24 eV below r²SCAN's, and its conduction-band bottom 0.12 eV above r²SCAN's, whose gap is 0.61 eV with the supercell's settings. Unless it is said below, a deep level stays put while those edges move, so its depth changes by that edge's shift.", "No negative state was found to be stable in the gap (though the crossing (0/−1) lies only 0.37 eV inside the conduction band).", "At a charge of +1, it has 3 Fe at 2.42 to 2.52 Å and 3 Ga at 2.81 to 2.90 Å, where Ga had 3 Fe at 2.37 to 2.47 Å and 3 Ga at 2.72 to 2.80 Å. At a charge of 0, with one unpaired electron and 66% of the atoms' spin on four Fe, it has 3 Fe at 2.44 to 2.54 Å and 5 Ga at 2.76 to 2.98 Å, where Ga had 3 Fe at 2.37 to 2.47 Å and 5 Ga at 2.72 to 2.90 Å.", "At a charge of 0 the defect can capture a hole from the valence-band top, which frees 0.66 eV. The atoms then move, by 1.3 amu^½ Å in mass-weighted distance, and give 0.10 eV to phonons, so the emission peaks at 0.56 eV. Of that relaxation, 0.04 eV is the correction for the cell's size, mostly for the ions' polarisation beyond it. The motion and its forces are only those within the cell. They relax too little within the cell for the phonons' energy to be told from noise, but by a classical estimate the band is 0.17 eV wide at half its height at 300 K. As it came, that energy is 29 meV, for a Huang–Rhys factor of 3.4, which is only for information. The two states' parabolas cross 0.81 eV up, which is the classical barrier to capture without light. Any error in HSE06's gap passes into these energies. With so little relaxation the barrier can't be told from noise either. In our tests in GaN, this method's emission peaks were 0.15 to 0.9 eV too low.", "With the Fermi level less than 0.05 eV above the valence-band top its energy is below zero, so it would form until it had pushed the Fermi level back.", "At a charge of −1, where it isn't stable, the last carriers may be the band's own, which only so small a cell holds near the defect. Only the nearest neighbours are listed, so longer bonds may be left out. HSE06 may make the gap of a non-magnetic compound of Fe far too wide, as it does pyrite's by over 1 eV, so levels may lie nearer one edge or both than is given. The edges' error also passes into the formation energies of charged states, and of those with a shallow or localised carrier."]}, "run_times": {"this_property": ["Our DFT code, r²SCAN single point (16 atoms, 36 k-points): 9 s on 4 vCPUs (AMD EPYC).", "Our DFT code, HSE06 single point with band energies (16 atoms, 54 k-points, bands at 3 k-points): 88 s on 16 vCPUs (AMD EPYC).", "Our DFT code, r²SCAN single point with band energies (16 atoms, 5×5×5 k-mesh, bands at 4 k-points): 9 s on 4 vCPUs (AMD EPYC).", "Our DFT code, r²SCAN DFPT Γ-point phonons, permittivity and Born charges with their ground state (16 atoms, 5×5×5 k-mesh, 5×5×5 k-mesh for the density and further k-points of its own for the field's response): 75 s on 16 vCPUs (AMD EPYC).", "pydefect, finite-size charge corrections, 11 runs: 2 to 3 s each on 4 vCPUs (Intel Xeon), summing to 23 s.", "Its runs, timed or not, include those on the perfect crystal, and any on an element, but not those behind its hull of competing phases."]}}